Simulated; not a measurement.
{"formula": "Na3YCr2S6", "space_group": "C2/m", "property": "magnetic ground state among collinear orders", "method": {"name": "r²SCAN", "program": "dft", "known_error": "On insulators without a U in our tests, it told rightly whether a magnet has a net moment or is an antiferromagnet in 124 of 135, missed measured ordered moments by 0.4 μB on average, and gave an order to 9 of 22 that really have none. Its competing phases and elements may have used any of our builds. Put on one zero, their energies agreed within 0.13 meV per atom in nine of ten, but about one magnetic run in fifty ended in another state."}, "notes": ["The moments are spins alone, and a site's is that within a sphere whose radius is about 0.4 of its atom's shortest bond.", "A label such as S1 counts that element's sites, in the structure's order."], "caution": "Some of these results are doubtful; see the notes after them.", "structure": {"cell": {"a": 6.397, "b": 11.087, "c": 6.923, "beta": 108.16}, "sites": [["Na", "2a", 0, 0, 0], ["Na", "4g", 0, 0.338, 0], ["Y", "2d", 0, 0.5, 0.5], ["Cr", "4h", 0, 0.1672, 0.5], ["S", "4i", 0.2095, 0, 0.711], ["S", "8j", 0.2484, 0.1809, 0.2898]], "relaxed_in": "r²SCAN", "starting_structure": "a calculated one from the Alexandria database"}, "values": {"magnetic_order": "antiferromagnetic", "kind_of_order_is_decided_in_this_method": true, "net_moment_μB_per_formula_unit": 0.0, "site_moments_μB": {"Cr": [2.82, -2.82], "S1": [0.04, -0.04], "S2": [0.04, -0.04]}, "list_of_orders": [{"order": "the ground state's order (spins opposed in none of the Cr–Cr pairs at 3.69 Å, none at 3.71 Å and all at 6.92 Å)", "energy_meV_per_magnetic_atom": -0.6}, {"order": "parallel spins", "energy_meV_per_magnetic_atom": 0}, {"order": "spins opposed in none of the Cr–Cr pairs at 3.69 Å, all at 3.71 Å and all at 6.92 Å", "energy_meV_per_magnetic_atom": 5.7}, {"order": "spins opposed in none of the Cr–Cr pairs at 3.69 Å, all at 3.71 Å and none at 6.92 Å", "energy_meV_per_magnetic_atom": 5.8}, {"order": "spins opposed in all of the Cr–Cr pairs at 3.69 Å, none at 3.71 Å and half at 6.92 Å", "energy_meV_per_magnetic_atom": 17.1}]}, "ground_state": {"method": "r²SCAN", "program": "dft", "energy_above_hull_meV_per_atom": 41}, "notes_on_the_results": {"notes": ["By their coarse meshes of k-points, the list's energies can be several meV off.", "Spins are parallel out to 6.40 Å, and opposed in all of the Cr–Cr pairs at 6.92 Å and in none at 7.38 Å. The spins form alternating (001) layers, 6.6 Å apart.", "This is the lowest state found from 14 collinear starts. The list's distances and energies, per Cr, are from rougher runs with fewer k-points, on the structure relaxed from parallel spins. With the full k-points, and relaxed only where that promised a gain, this state lies 0.5 meV per Cr below parallel spins. Relaxing this order promised next to no gain, so its structure is the one to which the parallel start relaxed. The list leaves out further states, from +6.4 up.", "Without a U, the gap in r²SCAN of a compound with moments on an open d shell can be several times too narrow."]}}